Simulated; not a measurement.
{"formula": "C12H8AgF6N6P", "space_group": "P-1", "property": "orbital make-up of the electronic states", "method": {"name": "r²SCAN+rVV10, with Löwdin's projections of the states", "program": "our DFT code", "known_error": "In our tests on 61 crystals, our DFT code and VASP agreed within 0.05 eV on a centre and 1 point on a share nine times in ten, but another choice of orbitals often changes a share by 10 to 60% of itself, and typically moves a centre by 0.1 eV, or by 0.3 for an early metal's d and 0.7 for a metal's p."}, "notes": ["Our DFT code projects the states on free atoms' orbitals, made orthogonal by Löwdin's method, and our own script averages over energy, so counts and shares are approximate.", "A shell's centre is the mean energy of the middle 80% of its filled states, over all its element's atoms, and its marks are the means around their 10% and 90% points. Its count includes its share of the bonds, so a formally empty shell has one too.", "What a shell has below the lowest energy that is counted, as in the 2s bands of N, O and F, is left out, so its count can be short.", "Energies are from the valence-band top, and states are counted down to −12 eV. A shell may have gaps between its marks, so its centre is a mean and needn't be a level. Weight in a distant band can pull a mark far out, and the centre too.", "The shares of the highest filled and the lowest empty state are means over any states that are degenerate with them. Those within 0.3 eV can differ, since a flatter band nearby can outweigh that state.", "The rest of the states lies in shells that aren't named, such as most elements' outer s, or in no orbital, as between the atoms. Most metals' empty p shells aren't projected on, so their neighbours' counts and shares take in part of that weight.", "The remaining notes are on the crystal's structure and ground state.", "r²SCAN+rVV10 puts Cu's and Ag's filled d levels too high, so such a compound's gap is typically 0.6 to 1.1 eV too narrow, and can close."], "values": {"filled_shells": {"Ag 4d": {"electrons_per_atom": 9.8, "centre_eV": -2.79, "lower_mark_eV": -4.6, "upper_mark_eV": -1.4}, "C 2p": {"electrons_per_atom": 2.4, "centre_eV": -5.95, "lower_mark_eV": -9.5, "upper_mark_eV": -2.6}, "P 3p": {"electrons_per_atom": 0.8, "centre_eV": -9.35, "lower_mark_eV": -9.4, "upper_mark_eV": -9.0}, "N 2p": {"electrons_per_atom": 3.1, "centre_eV": -5.43, "lower_mark_eV": -9.7, "upper_mark_eV": -2.0}, "H 1s": {"electrons_per_atom": 0.6, "centre_eV": -6.72, "lower_mark_eV": -9.4, "upper_mark_eV": -4.3}, "F 2p": {"electrons_per_atom": 5.4, "centre_eV": -6.11, "lower_mark_eV": -9.1, "upper_mark_eV": -4.3}}, "shares_within_0.3_eV_of_the_valence_band_top_percent": {"N 2p": 43, "Ag 4d": 36, "C 2p": 6, "H 1s": 1, "the rest": 14}, "shares_within_0.3_eV_of_the_conduction_band_bottom_percent": {"N 2p": 88, "Ag 4d": 4, "C 2p": 4, "the rest": 4}, "shares_of_the_highest_filled_state_percent": {"N 2p": 41, "Ag 4d": 37, "C 2p": 7, "H 1s": 1, "the rest": 15}, "shares_of_the_lowest_empty_state_percent": {"N 2p": 89, "C 2p": 8, "the rest": 3}}, "structure": {"cell": {"a": 7.39, "b": 7.347, "c": 7.712, "alpha": 64.16, "beta": 75.63, "gamma": 85.45}, "sites": [["Ag", "1a", 0, 0, 0], ["C", "2i", 0.1434, 0.6202, 0.9255], ["C", "2i", 0.3077, 0.7584, 0.8454], ["C", "2i", 0.3695, 0.1552, 0.313], ["C", "2i", 0.396, 0.9768, 0.291], ["C", "2i", 0.4271, 0.0614, 0.7988], ["C", "2i", 0.4801, 0.7094, 0.7564], ["P", "1g", 0, 0.5, 0.5], ["N", "2i", 0.0263, 0.3007, 0.0509], ["N", "2i", 0.1734, 0.4246, 0.9731], ["N", "2i", 0.282, 0.9321, 0.8656], ["H", "2i", 0.2338, 0.1891, 0.3831], ["H", "2i", 0.2823, 0.8682, 0.3414], ["H", "2i", 0.3994, 0.1984, 0.8201], ["H", "2i", 0.5048, 0.4313, 0.2582], ["F", "2i", 0.0448, 0.6635, 0.5733], ["F", "2i", 0.1433, 0.3469, 0.6173], ["F", "2i", 0.1695, 0.5977, 0.304]], "relaxed_in": "r²SCAN+rVV10", "starting_structure": "a measured one from the Crystallography Open Database"}, "ground_state": {"method": "r²SCAN+rVV10", "program": "our DFT code", "energy_above_hull_meV_per_atom": 275, "magnetic_order": "none"}, "run_times": {"this_property": ["Our DFT code, r²SCAN+rVV10 single point with density of states (34 atoms, 100 k-points, 648-point k-mesh for the density of states): 92 s on 16 vCPUs (AMD EPYC)."]}}